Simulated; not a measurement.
{"formula": "CuAl4", "space_group": "I4/m", "property": "optical response and colour of a metal", "method": {"name": "r²SCAN", "program": "dft", "known_error": "In our tests on 21 metals, its reflectance near 633 nm missed the measured one by 4 percentage points in the median, but by 19 to 28 in copper, TiN and AuAl₂, and in an earlier test by 38 in VN."}, "notes": ["The spectrum is that of independent particles, without local fields or spin–orbit coupling. The free electrons' damping isn't calculated, but taken as 0.1 eV. The transitions between bands are smeared by 0.1 eV, and their lifetimes, which would smooth peaks and dips, are left out.", "A reflectance is a flat surface's at normal incidence, and the colour is that of its mirror reflection in daylight. They and ε are means over polarisations. The film is free-standing and has that mean ε, and the sunlight is AM1.5G. The sphere is far smaller than the wavelength, and a value for a range is a mean over photon energy. The dip is the lowest clear local minimum from 390 to 750 nm, and its place is only rough.", "r²SCAN puts the filled d bands of Cu too high, so any transitions from them begin too low, in a true metal by some tenths of an eV.", "The lowest plasmon is taken as the first energy at which ε₁ rises through zero with an ε₂ under 2, or under 5 if that zero is sharp. The strongest peak of energy loss can lie far higher. Over 8 eV ε₁ often grazes zero, so the plasmon can be many eV wide, and another zero could have counted. Its energy hasn't been tested against measurement."], "values": {"unscreened_plasma_energy_of_free_electrons_eV": 9.98, "least_unscreened_plasma_energy_over_polarisations_eV": 9.63, "polarisation_of_plasmon_and_onset": "none, as they are those of the mean ε", "lowest_plasmon_eV": 16.05, "interband_onset_eV": null, "reflectance_percent": {"450 nm": 81, "550 nm": 74, "633 nm": 75, "650 nm": 76}, "permittivity_at_633_nm": {"ε1": -22, "ε2": 24}, "dip_in_reflectance": {"wavelength_nm": 570, "reflectance_percent": 73}, "interband_ε2": {"0.5 eV": 144, "0.75 eV": 95, "1 eV": 40, "1.25 eV": 22, "1.5 eV": 18, "2 eV": 24, "3 eV": 13, "5 eV": 3.7}, "plasmonic_quality_−ε1/ε2_at_633_nm": 0.9, "colour_CIELAB": {"L*": 90, "a*": 0, "b*": -4, "C*": 4}, "sunlight_absorbed_by_an_opaque_piece_percent": 15, "daylight_through_a_10_nm_film_percent": 12, "width_of_hyperbolic_range_eV": 0.0, "absorption_of_a_small_sphere_in_water_um2_per_um3": {"400 to 700 nm": 6.3, "700 to 1350 nm": 1.2}, "mean_interband_ε2_from_800_to_2500_nm": 57}, "structure": {"cell": {"a": 6.186, "c": 3.914}, "sites": [["Cu", "2a", 0, 0, 0], ["Al", "8h", 0.202, 0.3952, 0]], "relaxed_in": "r²SCAN", "starting_structure": "a calculated one from the Alexandria database"}, "ground_state": {"method": "r²SCAN", "program": "dft", "energy_above_hull_meV_per_atom": 107, "magnetic_order": "none"}, "notes_on_the_results": {"notes": ["The free electrons' plasma energy is 9.98 eV (9.6 across c and 10.6 along c). With the transitions between bands, the lowest plasmon lies at 16.05 eV, where the mean ε₁ rises through zero and ε₂, with the free electrons' part, is 0.18.", "Up to 8 eV, the mean ε₂ of the transitions between bands has local peaks of 145 at 0.5 eV and 29 at 2.3 eV. It is already over 1 at 0.3 eV, the lowest energy that is looked at, so no onset is given. A clear window, in which it stays under 1 just above the plasmon, is looked for only where the plasmon lies under 5 eV.", "At 633 nm, depending on the polarisation, it reflects 73% across c and 80% along c, a contrast of 8 points by the unrounded values.", "The absorption of a small sphere of it in water has no strong, clear peak between 0.5 and 5 eV, but rises to 55 μm² per μm³ by 5 eV. The sphere's plasmon needs ε₁ near −3.5 and a small ε₂."]}, "run_times": {"this_property": ["r²SCAN single point with independent-particle optics (5 atoms, 768 k-points, 384-point k-mesh for the optics, 42 bands, k·p interpolation between the k-points): 33 s on 4 vCPUs (Intel Xeon)."]}}